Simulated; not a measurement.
{"step": "CF3C(O)O* → CF2C(O)O* + F*", "face": "Ir(111)", "about": "Part of a network of reactions for the thermal atomic layer deposition of Ir on itself. The slab was cut from the crystal at rev-vdW-DF2's lattice (a = 3.859 Å), and is 11.1 Å thick, with its lowest 67% of atoms held. In rev-vdW-DF2's tests of this slab with Cl, CO and an adatom, a finer k-mesh than the energies' moved an energy of adsorption by up to 0.02 eV (1.0%), a wider cell (where the site was the same) by 0.05 eV (2.3%), and more held layers by 0.06 eV (2.9%), where the percentages are of those energies' mean size.", "method": "Plane-wave PAW DFT in our DFT code. rev-vdW-DF2 made the structures and vibrations, from starts that learned potentials proposed, and r²SCAN+rVV10, optB88-vdW and RPBE are single points on those structures. optB88-vdW is close kin to rev-vdW-DF2, so their agreement shows little, and RPBE has no dispersion, so it binds large fragments too weakly. A star marks what is adsorbed. Each fragment is alone in its cell on a clean face, where a film that grows is crowded and rough. Energies are electronic, with no zero-point energy unless they say so. The slab is Ir96, with its lowest 64 atoms held, in a cell of 1.03 nm² by 30 Å, with a dipole correction. Its k-mesh is 2×2 shifted for structures and 3×3 shifted for energies, which are extrapolated from a Gaussian smearing of 0.2 eV. Each energy had a search for lower electronic states. rev-vdW-DF2's also tested for a magnet, and the other methods have spin only where it found one. Wavenumbers are with the slab held still, so by the reduced mass the stretch of a bond to one of its atoms is too low, by up to about half where that atom is much the lighter. Reactants and products are each at their lowest found, and apart, from runs that aren't among those timed here. Atoms count as bonded within 1.22 times the sum of their covalent radii plus 0.1 Å, and hollows of different stacking aren't told apart.", "search": "The learned potential PET-MAD began 18 scans and 40 guesses with the bonds half made, and refined the lowest, which it also tried at 24 other places. Another learned potential climbed from 32 copies of the lowest tops. DFT tried 2 of the lowest paths, and a lower one may exist. Moves between sites and conformers are taken to be faster than the step. One calculator jumped between all these structures, which is the likely cause of any warning on its trajectory's energy.", "known_errors": ["Against 15 barriers of small molecules on Ru, Rh, Ir and NiAl, derived from measurements (three are those of functionals that match molecular beams, one of them RPBE), the mean absolute error was 0.41 eV (46% of the mean size) in rev-vdW-DF2, 0.50 (55%) in r²SCAN+rVV10, 0.35 (39%) in optB88-vdW and 0.16 (18%) in RPBE. On average rev-vdW-DF2 put the 7 from the gas 0.56 eV (77%) too low, the 5 splittings on the surface 0.29 eV (31%) too low and the 3 recombinations 0.28 eV (22%) too high. In rev-vdW-DF2, 29 differences between them of over 0.2 eV (0.87 on average) were 58% off, and 86% had the right sign. So rev-vdW-DF2 missed our pass mark (0.2 eV and 25%, with differences under 50% off and 85% right in sign). RPBE met it. Trends between faces are barely tested. No measured case had a halogen, a precursor or a large ligand, or was on Mo or a silicide.", "A random 162 steps were searched again on PET-MAD alone, about three times as hard and from another seed. In rev-vdW-DF2 its top was over 0.1 eV lower (about 14% of a typical barrier) in 24, and that much higher in 11. Only 10 of the lower ones were converged saddles that lead to the products, and those were at most 0.5 eV lower.", "As a test of the program alone, VASP made r²SCAN+rVV10 single points on the same structures for 1099 steps of smaller fragments without spin. Its barriers differed from our DFT code's by a mean 0.004 eV (0.6% of their mean size), and by at most 0.03."], "outcome": "The top is a saddle that was converged on DFT's forces, with a negative curvature along its mode. DFT relaxations from its two sides gave the structures before and after it. Those could stop at 0.05 eV/Å, so either may be a shelf and no true minimum.", "top_above_the_reactants_eV": {"rev-vdW-DF2": 1.44, "r²SCAN+rVV10": 1.49, "optB88-vdW": 1.39, "RPBE": 1.77, "range": "0.38 eV, 25% of their mean size (0.10 eV without RPBE)"}, "reaction_energy_eV": {"rev-vdW-DF2": 0.48, "r²SCAN+rVV10": 0.33, "optB88-vdW": 0.45, "RPBE": 0.95, "range": "0.62 eV, 112% of their mean size (0.15 eV without RPBE)", "signs": "agree"}, "rates": {"about": "By transition-state theory, at kT/h over the highest in free energy of the top and the two sides, with no tunnelling, diffusion or count of equivalent paths. Where two fragments meet, a constant is per site, and is to be multiplied by both coverages. The adsorbate's atoms vibrate harmonically on a rigid slab, with imaginary modes and those under 50 cm⁻¹ raised to that, which understates the entropy of what is loosely bound.", "°C": [200, 300, 400], "forward": {"rev-vdW-DF2_zero_point_change_to_the_top_eV": -0.08, "rev-vdW-DF2_prefactor_over_the_top_at_300_°C_per_s": "4.1e+12", "log10_rate_constant_per_s": {"rev-vdW-DF2": [-2.0, 0.7, 2.5], "r²SCAN+rVV10": [-2.6, 0.2, 2.1], "optB88-vdW": [-1.5, 1.0, 2.8], "RPBE": [-5.6, -2.3, 0.0], "range": [4.1, 3.3, 2.8], "range_without_RPBE": [1.1, 0.8, 0.7]}}, "backward": {"rev-vdW-DF2_zero_point_change_to_the_top_eV": 0.02, "rev-vdW-DF2_prefactor_over_the_top_at_300_°C_per_s": "7.2e+12", "log10_rate_constant_per_s": {"rev-vdW-DF2": [2.4, 4.3, 5.6], "r²SCAN+rVV10": [0.2, 2.4, 4.0], "optB88-vdW": [2.6, 4.4, 5.7], "RPBE": [3.8, 5.4, 6.6], "range": [3.6, 3.0, 2.6], "range_without_RPBE": [2.4, 2.0, 1.7]}}}, "in_rev-vdW-DF2": {"apart": {"CF3C(O)O*": "O to 1 Ir (×2)", "F*": "F to 1 Ir", "CF2C(O)O*": "O to 1 Ir (×2); C to 1 Ir"}, "along_the_path": {"before": {"eV_against_the_top_on_the_structures_mesh": -1.43, "parting_C4–F7_Å": 1.35, "bonded": "O to 1 Ir (×2)"}, "top": {"eV_against_the_top_on_the_structures_mesh": 0.0, "parting_C4–F7_Å": 2.08, "bonded": "O to 1 Ir (×2); F to 1 Ir"}, "after": {"eV_against_the_top_on_the_structures_mesh": -0.1, "parting_C4–F7_Å": 3.06, "bonded": "O to 1 Ir (×2); F to 1 Ir"}}, "at_the_top": {"bonds_to_the_slab_Å": {"O1–Ir(s)": [2.09], "O3–Ir(s)": [2.09], "F7–Ir(s)": [2.09]}, "own_bonds_Å": {"O1–C2": 1.28, "C2–O3": 1.28, "C2–C4": 1.45, "C4–F5": 1.29, "C4–F6": 1.29}, "bader_charge_e": -0.85, "bader_charges_e": {"O1": -1.04, "C2": 1.59, "O3": -1.04, "C4": 1.45, "F5": -0.61, "F6": -0.61, "F7": -0.58}, "work_function_eV": {"clean": 5.75, "with_it": 5.19}, "d_band_centre_of_the_bonded_atoms_when_clean_eV": -2.13, "largest_move_of_a_slab_atom_Å": 0.08, "wavenumbers_cm-1": "187i 62 90 92 131 152 178 207 225 276 366 453 478 585 610 668 849 1176 1353 1378 1452", "structure_Å": "O1 0.00 0.00 2.12; C2 0.82 -0.86 2.60; O3 1.15 -2.00 2.12; C4 1.67 -0.37 3.66; F5 1.44 0.74 4.27; F6 2.52 -1.13 4.27; F7 2.87 0.32 2.11; Ir(s) -0.20 0.16 0.05; Ir(s) 1.18 -2.24 0.05; Ir(s) 2.62 0.19 0.05"}}, "run_times": ["a search for a fragment's poses with the learned potential PET-MAD (103 atoms): 813 s on 16 vCPUs (AMD EPYC).", "a search for a step's saddles with the learned potential PET-MAD (103 atoms): 775 s on 16 vCPUs (AMD EPYC).", "rev-vdW-DF2 search for a saddle and its ends in our DFT code, with the learned potential PET-MAD choosing the steps (103 atoms): 13,305 s on 16 vCPUs (Intel Xeon).", "rev-vdW-DF2 relaxation of a slab in our DFT code (96 atoms): 58 s on 16 vCPUs (AMD EPYC).", "rev-vdW-DF2 single point on a slab in our DFT code, with a search for lower electronic states, 3 runs (96 to 103 atoms): 37 to 623 s each on 16 vCPUs (AMD EPYC).", "r²SCAN+rVV10 single point on a slab in our DFT code, with a search for lower electronic states, 2 runs (96 to 103 atoms): 276 to 509 s each on 16 vCPUs (AMD EPYC, Intel Xeon).", "optB88-vdW single point on a slab in our DFT code, with a search for lower electronic states, 2 runs (96 to 103 atoms): 70 to 259 s each on 16 vCPUs (AMD EPYC, Intel Xeon).", "RPBE single point on a slab in our DFT code, with a search for lower electronic states, 2 runs (96 to 103 atoms): 52 to 94 s each on 16 vCPUs (AMD EPYC).", "searches for saddles and their ends with a learned potential, and not DFT (103 atoms): 25 s on one shared H100.", "rev-vdW-DF2 force constants of an adsorbate by finite differences in our DFT code, 2 runs (103 atoms): 611 to 1,894 s each on 16 vCPUs (Intel Xeon)."]}